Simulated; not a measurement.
{"formula": "Ni31Si12", "space_group": "P321", "property": "surface energy and work function", "of": {"face": "(1 0 -1 1)", "terminations": ["half a plane of Ni, with Ni at 0.19 Å beneath it as cut", "half a plane of Ni, with NiSi at 0.49 Å beneath it as cut"]}, "method": {"name": "r²SCAN on a slab", "program": "dft", "known_error": "In our r²SCAN tests, work functions were 0.2 eV too low on average and up to 0.7 (37 faces of 16 crystals), and five elements' mean surface energies within 21% of measurement; compounds' are untested."}, "notes": ["The slab has no spin, so any moment that Ni would take up at the face is left out.", "The surface stress is rough: in our test on one face of a metal, it went from 0.8 to 1.9 N/m with the mesh and the thickness.", "The cut leaves half of one plane on each side, and a face that ends in a whole plane can have very different values.", "The cut breaks 35.0 Ni–Ni (2.43 to 2.78 Å) and 30.5 Ni–Si (2.22 to 2.84 Å) bonds per nm², for the two new faces together.", "The slab's two sides differ, so its energy and stress are their means, and any pair of numbers is in the order of the terminations.", "The slab is bare and stoichiometric. A learned potential (PET-OMat) chose its cut and starting positions, from which r²SCAN relaxed it, with its middle held. A reconstruction may have been missed, and no other thickness was tried."], "structure": {"cell": {"a": 6.596, "c": 12.156}, "sites": [["Ni", "1a", 0, 0, 0], ["Ni", "2c", 0, 0, 0.4028], ["Ni", "2d", "1/3", "2/3", 0.0669], ["Ni", "2d", "1/3", "2/3", 0.573], ["Ni", "6g", 0.0335, 0.3577, 0.1949], ["Ni", "6g", 0.0364, 0.7022, 0.6979], ["Ni", "6g", 0.0604, 0.6921, 0.9036], ["Ni", "6g", 0.0792, 0.4127, 0.4047], ["Si", "2c", 0, 0, 0.207], ["Si", "2d", "1/3", "2/3", 0.2734], ["Si", "2d", "1/3", "2/3", 0.7748], ["Si", "3e", 0.3509, 0, 0], ["Si", "3f", 0.682, 0, 0.5]], "relaxed_in": "r²SCAN", "starting_structure": "a measured one from the Crystallography Open Database", "slab": {"atoms": 86, "thickness_A": 10.3, "surface_cell": {"a": 6.6, "b": 13.83, "gamma": 76.2}}}, "values": {"mean_surface_energy_J_per_m2": 2.29, "work_function_eV": [4.65, 4.76], "mean_tensile_surface_stress_averaged_over_directions_N_per_m": 2.4, "outer_atoms_move_out_from_slab_middle_A": [{"Ni": -0.24}, {"Ni": -0.14}]}, "ground_state": {"method": "r²SCAN", "program": "dft", "energy_above_hull_meV_per_atom": 2, "magnetic_order": "none"}, "notes_on_the_results": {"notes": ["Another cut of this face gives 2.33 J/m², as the mean of its two sides.", "Another cut of this face gives 2.29 J/m², as the mean of its two sides."]}, "run_times": {"this_property": ["The learned potential PET-OMat, first guess at the structure, which DFT may not use (43 atoms): 10 s on 4 vCPUs (AMD EPYC).", "The learned potential PET-OMat, screening and relaxations of candidate slabs, 4 runs: from 57 s (at most 112 atoms, 1 face) to 4.1 min (at most 141 atoms, 2 faces) on 16 vCPUs, summing to 12 min.", "r²SCAN relaxation in a fixed cell, 5 runs (cell with vacuum): from 38 s (43 atoms, 36 k-points, 5 steps) to 4.3 min (86 atoms, 18 k-points, 5 steps) on 16 vCPUs (AMD EPYC), summing to 14 min.", "r²SCAN single point, 8 runs: from 44 s (43 atoms, 81 k-points, cell with vacuum) to 5.4 min (43 atoms, 540 k-points) on 16 vCPUs (AMD EPYC), summing to 27 min.", "Together these used 14 vCPU-hours.", "These runs were for 5 cuts of its faces together."]}}